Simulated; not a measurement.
{"formula": "NaBrO3", "space_group": "P2_13", "property": "relaxed structure and ground state", "method": {"name": "vdW-DF2", "program": "VASP 6.6.1", "in_general": "The crystal is relaxed with density functional theory in VASP, a plane-wave PAW code, using vdW-DF2, a nonlocal van der Waals functional, with spin. DFT starts from a learned potential's guess (PET-MAD or PET-OMat) where that lies near the starting structure, and from the starting structure too where the guess goes far. A few collinear magnetic orders are tried wherever a moment survives, and the relaxation keeps the starting symmetry unless such an order lowers it. All this is at 0 K, for perfectly ordered crystals, without zero-point energy, spin–orbit coupling or a Hubbard U. VASP gives the energies, forces and stresses, and our own optimiser moves the atoms and the cell, with the stress corrected for the finite cutoff."}, "values": {"volume_Å3_per_atom": 15.69, "density_g_per_cm3": 3.19, "formation_energy_eV_per_atom": -0.661, "band_gap_eV": 4.02, "least_direct_gap_eV": 4.02, "magnetic_order": "none"}, "structure": {"cell": {"a": 6.795}, "sites": [["Na", "4a", 0.0772, 0.0772, 0.0772], ["Br", "4a", 0.4051, 0.4051, 0.4051], ["O", "12b", 0.0081, 0.2169, 0.3971]], "relaxed_in": "vdW-DF2", "starting_structure": "a measured one from the Crystallography Open Database", "before_relaxation": {"space_group": "P2_13", "cell": {"a": 6.707}, "sites": [["Na", "4a", 0.0775, 0.0775, 0.0775], ["Br", "4a", 0.4067, 0.4067, 0.4067], ["O", "12b", 0.0085, 0.2118, 0.4036]]}}, "measured": ["Measured at an unlisted temperature: a = 6.707 Å (Abrahams and Bernstein, Acta Crystallographica B 33, 3601, 1977; COD 2106225). The relaxed volume is 4.0% larger. In the measured cell, the relaxed fractional coordinates put every atom within 0.06 Å of its measured place."], "notes_on_the_results": {"notes": ["Relaxed NaBrO₃: space group P2_13, 20 atoms in the primitive cell, 15.69 Å³ per atom, 3.19 g/cm³", "Neighbours: Na has 6 O (3 at 2.42 and 3 at 2.52 Å) [NaO₆ octahedron, angles 82 to 106°]. Br has 3 O at 1.73 Å [BrO₃ trigonal pyramid]. O has 1 Br at 1.73 Å and 2 Na at 2.42 and 2.52 Å.", "Formation energy: −0.661 eV per atom, from bcc Na (space group Im-3m), solid Br₂ (space group Cmce) and O₂ molecules.", "Magnetism: no moments survive from a start with parallel spins.", "Band gap (vdW-DF2): 4.02 eV, direct, at a point near k = (0.4, 0, 0). The valence bands are as high at a point near k = (0.37, 0.03, 0.23), to within 0.01 eV. Here k is in the reciprocal axes of the conventional cell."]}, "run_times": {"this_calculation": ["VASP, vdW-DF2 single point, 2 runs (20 atoms): 30 s (54 k-points) and 2.0 min (3×3×3 k-mesh, spin-polarised, light settings) on 32 vCPUs.", "The learned potential PET-OMat, finite-difference Hessian to precondition DFT's relaxation (20 atoms): 7 s on 4 vCPUs (AMD EPYC).", "VASP, vdW-DF2 relaxation (20 atoms, 3×3×3 k-mesh, 6 steps): 2.2 min on 32 vCPUs (Intel Xeon).", "VASP, vdW-DF2 single point with band energies (20 atoms, 32 k-points, bands at 66 k-points): 99 s on 32 vCPUs (AMD EPYC).", "Together these used 3.4 vCPU-hours."]}}